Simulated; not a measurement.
{"formula": "LaCo3", "space_group": "R-3m", "property": "Bader charges", "method": {"name": "r²SCAN, with Bader's analysis of the density", "program": "our DFT code", "known_error": "In our tests on over 100 crystals, our DFT code's and VASP's mean charges of an element differed by 0.01 e in the median, and by about 0.3 e at most, in perchlorates, where our DFT code's match a calculation with all the electrons."}, "notes": ["Sites are numbered by element in the order of the structure's list, and are given only where an element's atoms differ by 0.05 e or more.", "A Bader charge is not an oxidation state: in a salt it's usually smaller, and in an alloy it also counts how the atoms share the space.", "Our own script averages the atoms' charges, and gives any maximum of the density on a bond between two like atoms of a non-metal or metalloid to those atoms.", "Electrons between the atoms, as in an electride, count as an atom's unless the density has a maximum there.", "The remaining notes are on the crystal's structure and ground state.", "r²SCAN can give a metal moments that are too large, or that the real one lacks, and can choose the wrong order."], "caution": "The crystal's structure or ground state is in some doubt; see the notes after the results.", "structure": {"cell": {"a": 4.073, "c": 15.129}, "sites": [["La", "3a", 0, 0, 0], ["Co", "3b", 0, 0, 0.5], ["Co", "6c", 0, 0, 0.1865]], "relaxed_in": "r²SCAN", "starting_structure": "a calculated one from the Alexandria database"}, "values": {"mean_charges_e": {"La": 1.39, "Co": -0.46}, "charges_of_unlike_sites_e": {"Co1": -0.39, "Co2": -0.5}, "mean_basin_volumes_Å3": {"La": 23.8, "Co": 16.2}}, "ground_state": {"method": "r²SCAN", "program": "our DFT code", "energy_above_hull_meV_per_atom": 0, "magnetic_order": "antiferromagnetic"}, "notes_on_the_results": {"notes": ["The remaining notes are on the crystal's structure and ground state.", "Learned potentials relaxed some other structures of this formula and put them higher, and DFT didn't calculate them, so one may still be lower."]}, "run_times": {"this_property": ["Our DFT code, r²SCAN single point with Bader charges (8 atoms, 2,000 k-points, spin-polarised): 35 s on 16 vCPUs (AMD EPYC)."]}}